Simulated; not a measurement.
{"formula": "Li2PtH6", "space_group": "Fm-3m", "property": "dielectric response", "method": {"name": "r²SCAN perturbation theory, at 0 K", "program": "dft", "known_error": "In our tests against measurements, in r²SCAN, electronic permittivities under 5, in transition metals' compounds, were typically 10% off (4 crystals), and static ones under 20 were 4% off (85, mostly measured at room temperature)."}, "notes": ["The indices and the reflectance, at normal incidence, hold well below the gap and above the vibrations, and the polarisability is by Clausius and Mossotti's relation.", "Tensors have x along a and y in the plane of a and b, and a Born tensor is that of the atom at its site's listed position, with a row for each direction of the field.", "The listed frequencies are harmonic, at Γ and transverse, with each degenerate set given once. Stability away from Γ wasn't calculated.", "The values leave out spin–orbit coupling.", "The remaining notes are on the crystal's structure and ground state.", "The gap in r²SCAN is typically 20 to 30% too narrow, by our tests."], "caution": "Some of these results are doubtful; see the notes after them.", "structure": {"cell": {"a": 6.692}, "sites": [["Li", "8c", 0.25, 0.25, 0.25], ["Pt", "4a", 0, 0, 0], ["H", "24e", 0.2436, 0, 0]], "relaxed_in": "r²SCAN", "starting_structure": "a calculated one from the Materials Project"}, "values": {"static_permittivity": 12.3, "electronic_permittivity": 3.85, "ionic_permittivity": 8.49, "refractive_index": 1.96, "principal_refractive_indices": [1.961, 1.961, 1.961], "birefringence": 0.0, "reflectance_below_the_gap": 0.105, "electronic_polarisability_Å3_per_formula_unit": 8.71, "static_permittivity_tensor": [[12.3, 0, 0], [0, 12.3, 0], [0, 0, 12.3]], "electronic_permittivity_tensor": [[3.85, 0, 0], [0, 3.85, 0], [0, 0, 3.85]], "born_charges_e": [{"site": "Li", "mean": 1.06}, {"site": "Pt", "mean": -1.03}, {"site": "H", "mean": -0.18, "tensor": [[-0.84, 0, 0], [0, 0.15, 0], [0, 0, 0.15]]}], "infrared_active_frequencies_cm-1": [168, 899, 1888], "permittivity_that_each_adds": [8.16, 0.08, 0.25], "other_optical_frequencies_cm-1": [40, 217, 832, 840, 2195, 2213], "highest_polar_longitudinal_frequency_cm-1": 1950}, "ground_state": {"method": "r²SCAN", "program": "dft", "energy_above_hull_meV_per_atom": 0, "magnetic_order": "none"}, "notes_on_the_results": {"notes": ["Of the 8.49 that the ions add to the mean permittivity, 8.16 comes from the vibration at 168 cm⁻¹ (kinetic energy 93% Li). The polar vibrations' mean frequency, weighted by what each adds and taken over inverse squares, is 171 cm⁻¹.", "The lowest optical vibration's kinetic energy is 100% H, and the highest one's 100% H.", "The lowest vibration at Γ, at 40 cm⁻¹, is too near zero to tell whether the crystal would distort.", "The structure's symmetry forbids piezoelectricity."]}, "run_times": {"this_property": ["r²SCAN DFPT Γ-point phonons, permittivity and Born charges with their ground state (9 atoms, 5×5×5 k-mesh, 6×6×6 k-mesh for the field's response in a reduced basis, 10×10×10 k-mesh for the sum of the electric susceptibility): 71 s on 4 vCPUs (Intel Xeon)."]}}